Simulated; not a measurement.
{"formula": "Tl5AgBr2Cl4", "space_group": "Amm2", "property": "Bader charges", "method": {"name": "r²SCAN+rVV10, with Bader's analysis of the density", "program": "our DFT code", "known_error": "In our tests on over 100 crystals, our DFT code's and VASP's mean charges of an element differed by 0.01 e in the median, and by about 0.3 e at most, in perchlorates, where our DFT code's match a calculation with all the electrons."}, "notes": ["A Bader charge is not an oxidation state: in a salt it's usually smaller, and in an alloy it also counts how the atoms share the space.", "Our own script averages the atoms' charges, and gives any maximum of the density on a bond between two like atoms of a non-metal or metalloid to those atoms.", "The values leave out spin–orbit coupling.", "The remaining notes are on the crystal's structure and ground state.", "r²SCAN+rVV10 puts Cu's and Ag's filled d levels too high, so such a compound's gap is typically 1 to 2 eV too narrow, and can close.", "With spin–orbit coupling a gap in r²SCAN+rVV10 is usually too narrow, so it needn't be nearer the real one than the gap without."], "caution": "The crystal's structure or ground state is in some doubt; see the notes after the results.", "values": {"mean_charges_e": {"Tl": 0.71, "Ag": 0.56, "Br": -0.67, "Cl": -0.68}, "mean_basin_volumes_Å3": {"Tl": 32.4, "Ag": 21.9, "Br": 38.5, "Cl": 30.1}}, "structure": {"cell": {"a": 9.825, "b": 10.135, "c": 7.909}, "sites": [["Tl", "2a", 0, 0, 0], ["Tl", "8f", 0.2661, 0.2035, 0.4218], ["Ag", "2b", 0.5, 0, 0.9146], ["Br", "4d", 0, 0.2044, 0.6889], ["Cl", "4c", 0.2955, 0, 0.1136], ["Cl", "4e", 0.5, 0.189, 0.6959]], "relaxed_in": "r²SCAN+rVV10", "starting_structure": "a calculated one from the Alexandria database"}, "ground_state": {"method": "r²SCAN+rVV10", "program": "our DFT code", "energy_above_hull_meV_per_atom": 90, "magnetic_order": "none"}, "notes_on_the_results": {"notes": ["The basins leave out 3% of the cell, where the density is under 0.001 electrons per bohr³.", "The remaining notes are on the crystal's structure and ground state.", "The crystal's relaxation moved far from the starting structure."]}, "run_times": {"this_property": ["Our DFT code, r²SCAN+rVV10 single point with Bader charges (12 atoms, 108 k-points): 63 s on 4 vCPUs (Intel Xeon)."]}}